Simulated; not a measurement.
{"formula": "FeBO3", "space_group": "R-3c", "property": "the optical frequencies, with the atoms that move in each", "method": {"name": "lattice dynamics at Γ, starting from the crystal as relaxed in PBE+D3", "program": "our DFT code", "run_in": "PBE+D3", "as_run": ["Our DFT code calculated the vibrations at Γ by perturbation theory in PBE+D3, for the relaxed crystal, in its magnetic order."], "in_general": "The harmonic frequencies at the zone centre of the primitive cell are calculated in the ground state's own method and magnetic order, for a metal or an insulator. They leave out the longitudinal shift, anharmonicity and the rest of the zone, so they can't show that a crystal is stable. Against 15 or more crystals' measurements, r²SCAN's and HSE06's highest frequency was typically 2 or 3% off, more if soft. Our DFT code gives the force constants, or VASP the forces on displaced atoms, from which our own scripts take them. The scripts impose the crystal's symmetry and the acoustic sum rule, and find the modes."}, "notes": ["Our DFT code calculated the vibrations at Γ by perturbation theory in PBE+D3, for the relaxed crystal, in its magnetic order."], "caution": "Some of these results are doubtful; see the notes after them.", "structure": {"cell": {"a": 4.668, "c": 14.602}, "sites": [["Fe", "6b", 0, 0, 0], ["B", "6a", 0, 0, 0.25], ["O", "18e", 0.2964, 0, 0.25]], "relaxed_in": "PBE+D3", "starting_structure": "a measured one from the Crystallography Open Database"}, "values": {"lowest_optical_vibration_at_Γ_in_cm⁻¹": 188, "highest_vibration_at_Γ_without_the_longitudinal_shift_in_cm⁻¹": 1173}, "notes_on_the_results": {"notes": ["Optical vibrations at Γ in cm⁻¹, each with the element that has the largest share of its kinetic energy: 188 (49% Fe), 190 (×2, 83% Fe), 238 (×2, 52% O), 241 (×2, 86% O), 288 (×2, 77% O), 290 (100% Fe), 339 (×2, 99% O), 344 (79% O), 350 (94% O), 417 (84% O), 587 (×2, 90% O), 599 (×2, 89% O), 645 (79% B), 678 (63% B), 896 (100% O), 903 (100% O), 1159 (×2, 74% B), 1173 (×2, 75% B). In a polar crystal these are the transverse frequencies.", "Each element's frequency in cm⁻¹, if one of its atoms moved in every primitive cell, all in step, with the other atoms held, as a root mean square over sites and directions: Fe 211, B 904 and O 547. The root mean square of all the frequencies at Γ, with the three acoustic ones as zero, is 594 cm⁻¹."], "on_the_method": {"caveats": ["D3's coefficients change steeply with this crystal's size, which may have given it a false cell, energy, modulus or magnetic order."]}}, "run_times": {"this_calculation": ["Our DFT code, PBE+D3 DFPT Γ-point phonons with their ground state (10 atoms, 245 k-points, spin-polarised): 1.7 min on 16 vCPUs (AMD EPYC)."]}}